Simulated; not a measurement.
{"series": "Permittivity and gap: rutile TiO₂ with n times 3 B for Ti and 1 interstitial B, in the lowest arrangement found, stress-free", "what_changes": "the share", "about": "These values are gathered from the members' own records, and the series may have further members that aren't given here. A pair of members is compared in the methods that have both. The methods disagree on it if two put it in opposite orders, each by more than any stated margin, and it's otherwise too close to tell if one is within that margin. Signs are counted likewise. A percentage is null where the mean size is within the margin. Agreement between methods doesn't show that they're right.", "quantities": [{"quantity": "1000 over the mean static permittivity", "methods_and_checks": [{"for": ["n = 0"], "about": "DFT in VASP at 0 K, in small ordered cells, from structures that the learned potential PET-MAD proposed. Each functional has its own relaxations. A ferroelectric cell's permittivity is that of one frozen domain. So a dopant or strain that makes it more polar can lower it here, and yet raise it at room temperature, by bringing the Curie point nearer. No such permittivity has a check against measurements. Of the checks against measurements that bear on such cells, r²SCAN+rVV10 passed 1 and missed 2, as the members' records say. Undoped rutile TiO₂ is much too soft here. Its permittivity in r²SCAN+rVV10 is about 270 along a and 440 along c, against a measured 90 and 167 at room temperature, and 115 and 251 at 4 K (Samara and Peercy). So it probably turns polar too readily with strain or dopants. In PBEsol even the stress-free crystal distorts, by its vibration at (½, ½, ¼), which the real one doesn't."}, {"for": ["n = 1 in 16 formula units, Ti₁₃B₄O₃₂", "n = 1 in 12 formula units, Ti₉B₄O₂₄"], "about": "DFT in VASP at 0 K, in small ordered cells, from structures that the learned potential PET-MAD proposed. Each functional has its own relaxations. A ferroelectric cell's permittivity is that of one frozen domain. So a dopant or strain that makes it more polar can lower it here, and yet raise it at room temperature, by bringing the Curie point nearer. No such permittivity has a check against measurements. Of the checks against measurements that bear on such cells, r²SCAN+rVV10 passed 1 and missed 3, as the members' records say. It missed the check of changes with doping and alloying. A doped cell is one arrangement in one shape of cell, either of which can decide the sign of a change. Undoped rutile TiO₂ is much too soft here. Its permittivity in r²SCAN+rVV10 is about 270 along a and 440 along c, against a measured 90 and 167 at room temperature, and 115 and 251 at 4 K (Samara and Peercy). So it probably turns polar too readily with strain or dopants. In PBEsol even the stress-free crystal distorts, by its vibration at (½, ½, ¼), which the real one doesn't."}], "members": [{"member": "n = 0", "note": "Its own record lists a doubt.", "r²SCAN+rVV10": 3.1, "PBEsol": 2.1, "LDA": 4.1}, {"member": "n = 1 in 16 formula units, Ti₁₃B₄O₃₂", "note": "As the cell repeats, its added B atoms form endless rows of sites under 4.7 Å apart, with the arrangement that is lowest in r²SCAN+rVV10 and PBEsol. By formal charges, its ions' shifts give a polarisation in µC/cm² of 18.1 in r²SCAN+rVV10, 18.7 in PBEsol and 8 in the LDA. The rutile cell ends in another form in the LDA than in r²SCAN+rVV10 and PBEsol, so their values are for different structures, in which some distances differ by about 0.8 Å or more, even at one volume. Its own record lists a doubt.", "r²SCAN+rVV10": 15.7, "PBEsol": 12.9, "LDA": 14.9}, {"member": "n = 1 in 12 formula units, Ti₉B₄O₂₄", "note": "As the cell repeats, its added B atoms form endless sheets of sites under 4.7 Å apart. By formal charges, its ions' shifts give a polarisation in µC/cm² of 12.1 in r²SCAN+rVV10, 12.5 in PBEsol and 11.8 in the LDA. Its own record lists a doubt.", "r²SCAN+rVV10": 22.9, "PBEsol": 21.6, "LDA": 22.7}], "agreement": {"margin": 0.4, "all methods": {"on_each_member's_sign": {"agree": 3, "disagree": 0}, "on_each_pair's_order": {"agree": 3, "disagree": 0}}, "PBEsol against r²SCAN+rVV10": {"on_each_member's_sign": {"agree": 3, "disagree": 0}, "on_each_pair's_order": {"agree": 3, "disagree": 0}, "mean_difference": -1.7, "mean_absolute_difference_as_percent_of_the_mean_size": 12.2, "mean_absolute_difference_in_changes_between_members_as_percent_of_their_mean_size": 9.1}, "LDA against r²SCAN+rVV10": {"on_each_member's_sign": {"agree": 3, "disagree": 0}, "on_each_pair's_order": {"agree": 3, "disagree": 0}, "mean_difference": 0.0, "mean_absolute_difference_as_percent_of_the_mean_size": 4.8, "mean_absolute_difference_in_changes_between_members_as_percent_of_their_mean_size": 9.1}}}, {"quantity": "the permittivity between fields of ±1 MV/cm along the most polarisable axis", "methods_and_checks": [{"for": ["n = 0"], "about": "DFT in VASP at 0 K, in small ordered cells, from structures that the learned potential PET-MAD proposed. Each functional has its own relaxations. Of the checks against measurements that bear on such cells, r²SCAN+rVV10 passed none and missed 1, as the members' records say."}, {"for": ["n = 1 in 16 formula units, Ti₁₃B₄O₃₂", "n = 1 in 12 formula units, Ti₉B₄O₂₄"], "about": "DFT in VASP at 0 K, in small ordered cells, from structures that the learned potential PET-MAD proposed. Each functional has its own relaxations. Of the checks against measurements that bear on such cells, r²SCAN+rVV10 passed none and missed 1, as the members' records say. A doped cell is one arrangement in one shape of cell, either of which can decide the sign of a change."}], "members": [{"member": "n = 0", "note": "Its own record lists a doubt.", "r²SCAN+rVV10": 304.0, "PBEsol": 415.0, "LDA": 272.0}, {"member": "n = 1 in 16 formula units, Ti₁₃B₄O₃₂", "note": "As the cell repeats, its added B atoms form endless rows of sites under 4.7 Å apart, with the arrangement that is lowest in r²SCAN+rVV10 and PBEsol. The rutile cell ends in another form in the LDA than in r²SCAN+rVV10 and PBEsol, so their values are for different structures, in which some distances differ by about 0.8 Å or more, even at one volume. Its own record lists a doubt.", "r²SCAN+rVV10": 65.3, "PBEsol": 73.4, "LDA": 73.0}, {"member": "n = 1 in 12 formula units, Ti₉B₄O₂₄", "note": "As the cell repeats, its added B atoms form endless sheets of sites under 4.7 Å apart. Its own record lists a doubt.", "r²SCAN+rVV10": 51.3, "PBEsol": 55.8, "LDA": 52.1}], "agreement": {"margin": 8.2, "all methods": {"on_each_member's_sign": {"agree": 3, "disagree": 0}, "on_each_pair's_order": {"agree": 3, "disagree": 0}}, "PBEsol against r²SCAN+rVV10": {"on_each_member's_sign": {"agree": 3, "disagree": 0}, "on_each_pair's_order": {"agree": 3, "disagree": 0}, "mean_difference": 41.2, "mean_absolute_difference_as_percent_of_the_mean_size": 29.4, "mean_absolute_difference_in_changes_between_members_as_percent_of_their_mean_size": 42.1}, "LDA against r²SCAN+rVV10": {"on_each_member's_sign": {"agree": 3, "disagree": 0}, "on_each_pair's_order": {"agree": 3, "disagree": 0}, "mean_difference": -7.83, "mean_absolute_difference_as_percent_of_the_mean_size": 9.6, "mean_absolute_difference_in_changes_between_members_as_percent_of_their_mean_size": 15.7}}}, {"quantity": "the gap, in eV", "methods_and_checks": [{"for": ["n = 0"], "about": "DFT in VASP at 0 K, in small ordered cells, from structures that the learned potential PET-MAD proposed. Each functional has its own relaxations, but for the hybrids and any G₀W₀, which are on the r²SCAN+rVV10 structures. Of the checks against measurements that bear on such cells, HSE06 passed 1 and missed none, as the members' records say."}, {"for": ["n = 1 in 16 formula units, Ti₁₃B₄O₃₂", "n = 1 in 12 formula units, Ti₉B₄O₂₄"], "about": "DFT in VASP at 0 K, in small ordered cells, from structures that the learned potential PET-MAD proposed. Each functional has its own relaxations, but for the hybrids and any G₀W₀, which are on the r²SCAN+rVV10 structures. Of the checks against measurements that bear on such cells, HSE06 passed 1 and missed none, as the members' records say. A doped cell is one arrangement in one shape of cell, either of which can decide the sign of a change."}], "members": [{"member": "n = 0", "note": "Its own record lists a doubt.", "r²SCAN+rVV10": 2.21, "PBEsol": 1.87, "LDA": 1.84, "HSE06": 3.4, "dielectric-dependent hybrid": 3.0, "G₀W₀": 3.56}, {"member": "n = 1 in 16 formula units, Ti₁₃B₄O₃₂", "note": "As the cell repeats, its added B atoms form endless rows of sites under 4.7 Å apart, with the arrangement that is lowest in r²SCAN+rVV10 and PBEsol. The rutile cell ends in another form in the LDA than in r²SCAN+rVV10 and PBEsol, so their values are for different structures, in which some distances differ by about 0.8 Å or more, even at one volume. Its own record lists a doubt.", "r²SCAN+rVV10": 2.38, "PBEsol": 2.02, "LDA": 1.9, "HSE06": 3.58, "dielectric-dependent hybrid": 3.44}, {"member": "n = 1 in 12 formula units, Ti₉B₄O₂₄", "note": "As the cell repeats, its added B atoms form endless sheets of sites under 4.7 Å apart. Its own record lists a doubt.", "r²SCAN+rVV10": 2.75, "PBEsol": 2.4, "LDA": 2.37, "HSE06": 3.97, "dielectric-dependent hybrid": 3.93}], "agreement": {"margin": 0.02, "all methods": {"on_each_member's_sign": {"agree": 3, "disagree": 0}, "on_each_pair's_order": {"agree": 3, "disagree": 0}}, "PBEsol against r²SCAN+rVV10": {"on_each_member's_sign": {"agree": 3, "disagree": 0}, "on_each_pair's_order": {"agree": 3, "disagree": 0}, "mean_difference": -0.35, "mean_absolute_difference_as_percent_of_the_mean_size": 14.3, "mean_absolute_difference_in_changes_between_members_as_percent_of_their_mean_size": 3.7}, "LDA against r²SCAN+rVV10": {"on_each_member's_sign": {"agree": 3, "disagree": 0}, "on_each_pair's_order": {"agree": 3, "disagree": 0}, "mean_difference": -0.41, "mean_absolute_difference_as_percent_of_the_mean_size": 16.8, "mean_absolute_difference_in_changes_between_members_as_percent_of_their_mean_size": 20.4}, "HSE06 against r²SCAN+rVV10": {"on_each_member's_sign": {"agree": 3, "disagree": 0}, "on_each_pair's_order": {"agree": 3, "disagree": 0}, "mean_difference": 1.2, "mean_absolute_difference_as_percent_of_the_mean_size": 49.2, "mean_absolute_difference_in_changes_between_members_as_percent_of_their_mean_size": 5.6}, "dielectric-dependent hybrid against r²SCAN+rVV10": {"on_each_member's_sign": {"agree": 3, "disagree": 0}, "on_each_pair's_order": {"agree": 3, "disagree": 0}, "mean_difference": 1.01, "mean_absolute_difference_as_percent_of_the_mean_size": 41.3, "mean_absolute_difference_in_changes_between_members_as_percent_of_their_mean_size": 72.2}}}]}